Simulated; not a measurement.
{"film": "W", "face": "W(110)", "precursor": "WH2Cp2", "co_reactants": ["NH3", "H2"], "abbreviations": {"CpH": "cyclopentadiene, C5H6", "Cp": "cyclopentadienyl, C5H5"}, "about": "A calculated cycle of thermal atomic layer deposition (ALD), in growth on one face of the film itself, so it says nothing of nucleation on another material. Its values are calculated, and use a measurement only where they say so. The precursor and the process may never have been tried, and volatility wasn't calculated. * marks an adsorbed species, (g) a gas and (s) a solid. Formulas show which atoms are joined, and no multiple bonds.", "caveat": "In rev-vdW-DF2's tests of this slab with Cl, CO and an adatom, a finer k-mesh than the energies' moved an energy of adsorption by up to 0.04 eV (2.1%), a wider cell (where the site was the same) by 0.010 eV (0.5%), and more held layers by 0.02 eV (0.8%), where the percentages are of those energies' mean size.", "series": ["Thermal ALD on W(110) with NH3 and then H2, in which the metal's precursor changes", "Thermal ALD on W(110) from WH2Cp2, in which the co-reactant changes", "Thermal ALD from WH2Cp2 and NH3 and then H2, in which the film or its face changes"], "conditions": "WH2Cp2 at 10 Pa for 2 s, then NH3 at 100 Pa for 10 s, then H2 at 100 Pa for 10 s, each followed by 5 s in vacuum.", "method": {"slab": "The slab was cut from the crystal at rev-vdW-DF2's lattice (a = 3.172 Å), and is 6.7 Å thick, with its lowest 50% of atoms held.", "dft": "Plane-wave PAW DFT in our DFT code. Each adsorbed fragment and each step was calculated alone on a slab about 11 to 14 Å wide. Learned potentials proposed poses and paths, and rev-vdW-DF2 gave the structures and the adsorbates' harmonic vibrations. r²SCAN+rVV10, optB88-vdW and RPBE are single points on those. optB88-vdW is close kin to rev-vdW-DF2, so their agreement shows little. RPBE has no dispersion, and can leave a molecule unbound on those structures, which acts as a false barrier to its landing, so its kinetics means little for bulky precursors.", "network": "The steps were listed by rule: the loss of each ligand, the scissions of small fragments, chosen transfers of H and of ligands, and the ways to volatile products. A step outside that list may be faster. A metal complex or silane that any of our cycles doses is taken only in the pose in which it lands, even where a step makes it on the face. Some have a form that is lower by 0.2 to about 2 eV, so such a step can be far too slow. A larger ligand breaks down only by the one or two routes that a rough search with the learned potential PET-MAD found easiest, and takes H in one order. That choice matters: for one Ru precursor, adding other cycles' carbon fragments cut the growth 7 to 600 times, and the precursor's own deposition thousands of times.", "rates": "Harmonic transition-state theory, on the adsorbates' own modes less a saddle's lowest, with those under 50 cm⁻¹ raised to that, and ideal gases with their full entropy. There's no tunnelling, and equivalent paths count once. Diffusion and a molecule's landing in its adsorbed state are assumed to have no barrier. An atom joins or leaves a solid, with no barrier, as a bare adatom. On a flat face a lone one usually lies well above the solid, so the last ligand may leave more easily at a real step or island. A metal atom can also do so with one of the face's O, as at a kink, and in a further run with one halogen. Either can give etching, which may or may not be real. Where DFT's layers of a compound film's own elements, or of Al or Zn, gather into islands, atoms also pass straight between those and the solids, which can speed etching as well as growth, though a step's values are a lone adatom's. Other atoms first have to leave theirs.", "simulation": "Our own mean-field rate equations, with 15 sites a nm² and nothing fitted to measurements, ran from the clean face for up to 100 cycles. Residues can go on building up for thousands, so even a growth that isn't marked as still changing may later fall, or stop. By-products never return, one with a metal, Si or B but no C or H leaves no faster than its vapour pressure in that functional allows (where it isn't also a reactant, and the calculated solids and 100 Pa of O2 can make it up; RPBE's is often many powers of ten above the others', and can give false etching), and the face keeps its structure. In a cycle, residues stay on top and block the face, and a solid that their chemical potentials favour is only noted. The precursor was also run by itself, on the steps that all its cycles on this face share, and once more with its metal's carbides, nitrides, oxides and phosphides free to grow and one atomic layer of the film within reach. Any carbon of its own can also become graphite, with no barrier, in a third such run, and in no other. In those three its own O, and its N except on a nitride, are crowded as its other fragments are. No other solid has a surface of its own, so the model can miss the growth of an oxide that ends a real window. The cycles ended sooner only where they repeated exactly, or were very slow to integrate. Any others are marked as still changing if their deposit varied by over 5% plus 0.005 atoms a nm² in the last 30, unless they swing. A swing's mean can depend on the time steps. Bare foreign adatoms that are under 1e-20 a site name no solid, unless the face also holds islands of them, or bare carbon chains.", "crowding": "A fragment's binding weakens as in DFT's layers of it, or of one with the same two or more atoms other than H, and steeply beyond the densest, which a small cell can make too sharp for a large ligand. Any other, and NH3, is raised by the layer's spreading pressure times its van der Waals footprint, and if it's volatile by at most its binding. Any attraction in DFT's layers is left out, unless single atoms gather into islands. A gas with a calculated vapour pressure counts as volatile above 1e-4 Pa, a sharp switch that can itself start or stop the growth. Only this cycle's own layers lend their curves, so another cycle on this face may crowd the same fragment differently. A molecule that may lie on top of the layer takes almost no room, so one that evaporates slowly can pile up past a layer. A metal complex's saddle is raised as its reactants are, and any other by the mean of its two sides. There are no hydrogen bonds between unlike species, so NH3 and H2O are hindered too much. In 5678 of our rev-vdW-DF2 calculations of a fragment or a saddle in a layer of another, made after this rule was chosen, the mean rise was 0.52 eV, and 0.80 eV by this rule, whose mean error was 0.50 eV (77% of the rises' mean size). 40% of those layers were of O, CO, Cl or F, and 75% on pure metals. A full layer can jam, since a step's products need their whole size in it, which can give a false lack of growth. Growth can be very sensitive to those sizes: making one residue 7% smaller cut one cycle's a hundredfold, and giving fragments that differ only in H their own sizes, in place of one, moved some onsets by over 200 K, in several functionals alike. The model also assumes that H crowds only H, that bare metal atoms crowd only each other, that a co-reactant's own O, N, halogen, Si, B, Al or Zn species crowd only each other (but for O beside a halide or oxide precursor), and that all the rest crowd each other. In DFT's layers those groups do crowd each other. The assumption stands in for a real layer's defects and for reactions on top of it, so the groups' amounts can add up to more than a real face holds. One further run has a single group. Where a layer was calculated in two cells, and its lone fragment binds more strongly in the wider one than in the narrower, that gain is left out, as is any smaller repulsion."}, "checks_against_measurements": ["This model missed our pass mark against published processes (70% of each outcome right, and temperatures within 50 K, better than guessing their median and 75% in order). So did an earlier version, whose cases guided its changes. It ran at its own doses, on flat faces, and is fitted to no case, but wasn't built blind to any. Growth counted, self-limited or not, at any temperature that the paper tried, unless one foreign solid stayed favoured. The figures are rev-vdW-DF2's. Its new cases are too few for a pass. Of 6 processes that grew the metal, it grew it in 3, but all of those are just old cases with one more dose. In 6 that grew an oxide or a nitride, it grew no metal, but nothing else either. For 7 precursors, its temperatures of decomposition were a mean 219 K from the published ones (42% of the absolute temperature; +162 K with its sign), or 120 K (23%; +40 K) if their carbon can become graphite, against 85 K for guessing their median. Many of the published ones are only upper bounds, and one is disputed. On the old cases, which are no test of the changes, it grew the metal in 19 of the 24 that did (RPBE in 4, and rev-vdW-DF2 in 2 if every adsorbate crowds every other), and wrongly in 3 of the 11 that didn't. It was off by 78 K (16%; +58 K) in 18 lowest reported temperatures of growth, against 47 K for guessing, and by 267 K (50%; +255 K) in 8 of decomposition, or 126 K (24%; +37 K) with graphite, against 86 K. Temperatures outside 50 to 650 °C count as those ends, and without graphite 9 of the 15 precursors didn't decompose below 650 °C. Most of the processes that grew the metal burn the ligands of Ru, Rh or Ir, and none confirms the model's growth from a chloride, or of a silicide or an aluminide.", "The model also missed our pass mark on published processes for Co, Cu, Ni, Pt, W and four nitrides, with no silicide or aluminide among them. They were listed beforehand, but the model was then changed after runs on closely related cycles, and a few weren't calculated. In rev-vdW-DF2 it grew the metal in 13 of 15 that did (7 if every adsorbate crowds every other, and 4 in RPBE), though two of those were only a Cu precursor's own decomposition. The count stayed at 13 until more of nitrogen's steps were added, which made it 14, but that came after these results had been seen, so the gain is no test. It grew the metal in just 2 of 12 more that had been set aside as poorer tests. It grew a conducting nitride in 2 of 10 that did, and only from 450 °C. Of 28 that gave an oxide, another nitride or nothing, it wrongly grew the conductor in 11 (4 with that crowding), and nothing in 14. With O₂ or O₃ as the only co-reactant, all 12 processes of Co, Cu, Ni and W really gave oxides, but it gave the metal in 7. It was off by a mean 122 K (23% of the absolute temperature; +89 K with its sign) in 11 lowest reported temperatures of growth, most of all on the nitrides, against 79 K for guessing their median. In 11 temperatures of decomposition, many only bounds and none on Cu or Ni, it was off by 264 K (51%; +264 K), or 135 K (26%; +84 K) with graphite, against 66 K. Those figures count as 650 °C the 2 that didn't grow below that, and the 7 that didn't decompose (1 with graphite).", "Against the tabulated enthalpies of 26 whole reactions of 12 precursors (halides, carbonyls and RuO₄), for each molecule of precursor, the mean absolute error was 1.57 eV (47% of the mean size) in rev-vdW-DF2, 1.59 (47%) in r²SCAN+rVV10, 1.94 (57%) in optB88-vdW and 1.76 (52%) in RPBE. Every one was too far uphill in every method, so the methods' spread doesn't show this error. VASP repeated three of them in all but RPBE, and was a further 0.05 to 0.36 eV uphill (2% to 13% of the error). In rev-vdW-DF2, 93 differences between them of over 0.3 eV (5.1 on average) were 15% off, and 95% had the right sign. So rev-vdW-DF2 missed our pass mark (0.5 eV and 15%). For 3 that burn two precursors' ligands, the mean absolute error was 5.53 eV (8.9% of the mean size) in rev-vdW-DF2, 4.46 (7.1%) in r²SCAN+rVV10, 5.67 (9.1%) in optB88-vdW and 4.88 (7.8%) in RPBE. So rev-vdW-DF2 missed our pass mark (the same).", "Against 15 barriers of small molecules on Ru, Rh, Ir and NiAl, derived from measurements (three are those of functionals that match molecular beams, one of them RPBE), the mean absolute error was 0.41 eV (46% of the mean size) in rev-vdW-DF2, 0.50 (55%) in r²SCAN+rVV10, 0.35 (39%) in optB88-vdW and 0.16 (18%) in RPBE. On average rev-vdW-DF2 put the 7 from the gas 0.56 eV (77%) too low, the 5 splittings on the surface 0.29 eV (31%) too low and the 3 recombinations 0.28 eV (22%) too high. In rev-vdW-DF2, 29 differences between them of over 0.2 eV (0.87 on average) were 58% off, and 86% had the right sign. So rev-vdW-DF2 missed our pass mark (0.2 eV and 25%, with differences under 50% off and 85% right in sign). RPBE met it. Trends between faces are barely tested. No measured case had a halogen, a precursor or a large ligand, or was on Mo or a silicide.", "Against 9 binding energies of H, O and small molecules on Ru, Rh and Ir, derived from measurements, the mean absolute error was 0.33 eV (29% of the mean size) in rev-vdW-DF2, 0.49 (43%) in r²SCAN+rVV10, 0.33 (29%) in optB88-vdW and 0.29 (25%) in RPBE. In rev-vdW-DF2, all of them were too strong. RPBE's error is mostly that of NH₃ and two alkanes, which it binds too weakly or not at all. In rev-vdW-DF2, 7 differences between them of over 0.2 eV (0.61 on average) were 25% off, and 100% had the right sign. So rev-vdW-DF2 missed our pass mark (0.2 eV and 25%, with differences under 50% off and 85% right in sign). Trends between faces are barely tested. No measured case had a halogen, a precursor or a large ligand, or was on Mo or a compound."], "this_network": {"fragments": 61, "steps": {"with a saddle": 87, "with no saddle on their lowest proposed path": 2, "with an estimated top": 1, "left out for want of a value": 2}, "layers": 13, "left_out": ["WH* + H* → W* + H2*", "WH2* + H* → WH* + H2*"]}, "how_steps_are_given": "Each functional's list is the reaction energy and the barrier (electronic, in eV), and log10 of the rate constant per second at 200, 300 and 400 °C. All are for the bare face, and count from reactants that lie apart, so crowding changes them. A rate is the constant times each reactant's coverage, and a landing's is for one site at its dose's pressure. The bonds and the prefactor are rev-vdW-DF2's, and the prefactor goes with the electronic barrier at 300 °C. The lists of fastest steps rank only scissions, chosen transfers and desorption, and not additions or most other reverse steps, which may be faster.", "cycle": {"simulation": "rev-vdW-DF2's at 400 °C", "outcome": "no growth of W, with solid WC favoured", "route": "A closed route for one unit of film, which doesn't run at any useful rate. It's pieced together from the commonest steps in any of that simulation's cycles, with a preference for taking up a co-reactant and for ordinary by-products. On balance this route takes up no NH3.", "net": {"reaction": "WH2Cp2(g) + 4 H2(g) → W(s) + 5 C2H4(g)", "electronic energy, and free energy at 200, 300 and 400 °C with each gas at 1 bar, in eV": {"rev-vdW-DF2": [-0.4, -0.62, -0.79, -0.95], "r²SCAN+rVV10": [-0.53, -0.75, -0.92, -1.08], "optB88-vdW": [-0.57, -0.79, -0.96, -1.12], "RPBE": [-1.38, -1.59, -1.77, -1.93]}, "agreement": "The functionals agree on the sign at 300 °C, where they differ by up to 0.98 eV, or 88% of its mean size.", "by_other_methods": {"about": "Enthalpy at 298 K, partly from measurement. The gases and the solid's free atoms are in each method, in Gaussians, with rev-vdW-DF2's vibrations. The atoms condense by their elements' measured enthalpies of sublimation (CRC Handbook, 2000), and a compound forms from its elements in rev-vdW-DF2. It has no spin–orbit coupling, whose lowering of a heavy atom would put deposition further downhill. No rate or simulation uses it. Against the tabulated enthalpies of 12 reductions of gaseous halides and oxides by H₂, the mean absolute error was 0.46 eV (20% of the mean size) in ωB97M-V, 0.55 (23%) in ωB97M(2) and 0.35 (15%) in CCSD(T). So ωB97M-V missed our pass mark (0.5 eV and 15%). On the 26 reactions by which the slabs' methods were checked, the mean absolute error was 0.72 eV (21% of the mean size) in ωB97M-V, 0.85 (25%) in ωB97M(2) and 0.32 (9.4%) in CCSD(T). On the 3 that burn ligands, the mean absolute error was 1.68 eV (2.7% of the mean size) in ωB97M-V, 1.68 (2.7%) in ωB97M(2) and 0.32 (2.1%) in CCSD(T) (on the 1 that gave a value). No scored case had Rh or Ir.", "enthalpy_at_25_°C_eV": {"CCSD(T)": -0.16, "ωB97M-V": -0.44, "ωB97M(2)": 0.53}}}, "doses": [{"dose": "WH2Cp2", "sum": "WH2Cp2(g) → W(s) + 6 H2(g) + 5 C2*", "steps": [{"step": "WH2Cp2(g) → WH2Cp2*", "rev-vdW-DF2": [-5.02, 0.0, 3.7, 3.6, 3.6], "r²SCAN+rVV10": [-5.53, 0.0, 3.7, 3.6, 3.6], "optB88-vdW": [-4.8, 0.0, 3.7, 3.6, 3.6], "RPBE": [-2.82, 0.0, 3.7, 3.6, 3.6]}, {"step": "WH2Cp2* → WHCp2* + H*", "rev-vdW-DF2": [-0.16, 0.25, 11.5, 11.9, 12.2], "r²SCAN+rVV10": [-0.29, 0.2, 12.0, 12.3, 12.5], "optB88-vdW": [-0.1, 0.3, 11.0, 11.5, 11.8], "RPBE": [-0.23, 0.23, 11.7, 12.1, 12.3], "bonds_at_the_saddle": "W–H 2.35 Å", "log10_prefactor": 14.1}, {"step": "WHCp2* → WCp2* + H*", "rev-vdW-DF2": [-0.19, 0.14, 12.1, 12.2, 12.4], "r²SCAN+rVV10": [-0.31, 0.14, 12.1, 12.3, 12.4], "optB88-vdW": [-0.13, 0.18, 11.6, 11.9, 12.0], "RPBE": [-0.13, 0.25, 11.0, 11.3, 11.6], "bonds_at_the_saddle": "W–H 2.36 Å", "log10_prefactor": 13.5}, {"step": "WCp2* → W(cyclo[CCHCHCHCH])(Cp)* + H*", "rev-vdW-DF2": [-0.73, 0.35, 10.6, 11.0, 11.3], "r²SCAN+rVV10": [-0.8, 0.35, 10.6, 11.0, 11.3], "optB88-vdW": [-0.79, 0.42, 9.8, 10.4, 10.8], "RPBE": [-0.84, 0.43, 9.7, 10.3, 10.7], "bonds_at_the_saddle": "C–H 1.53 Å", "log10_prefactor": 14.1}, {"step": "W(cyclo[CCHCHCHCH])(Cp)* → W(Cp)* + cyclo[CCHCHCHCH]*", "rev-vdW-DF2": [0.56, 0.95, 3.0, 4.7, 6.0], "r²SCAN+rVV10": [0.37, 1.03, 2.1, 4.0, 5.3], "optB88-vdW": [0.55, 0.93, 3.2, 4.9, 6.1], "RPBE": [0.27, 0.86, 3.9, 5.5, 6.6], "bonds_at_the_saddle": "W–C 3.32 Å", "log10_prefactor": 13.1}, {"step": "W(Cp)* → W* + (Cp)*", "note": "Its lowest proposed path only rose, with no saddle, so the barrier is a lower bound for that path.", "rev-vdW-DF2": [-0.06, 0.13, 11.3, 11.3, 11.3], "r²SCAN+rVV10": [-0.09, 0.14, 11.2, 11.2, 11.2], "optB88-vdW": [0.12, 0.33, 9.1, 9.5, 9.8], "RPBE": [0.57, 0.87, 3.4, 4.8, 5.8], "log10_prefactor": 12.4}, {"step": "(Cp)* → CHCHCHCHCH*", "rev-vdW-DF2": [-0.74, 0.48, 8.3, 9.1, 9.6], "r²SCAN+rVV10": [-0.9, 0.47, 8.3, 9.1, 9.6], "optB88-vdW": [-0.66, 0.5, 8.0, 8.9, 9.5], "RPBE": [-0.61, 0.5, 8.0, 8.8, 9.4], "bonds_at_the_saddle": "C–C 1.98 Å", "log10_prefactor": 13.2}, {"step": "cyclo[CCHCHCHCH]* → CHCHCHCHC*", "rev-vdW-DF2": [-1.03, 0.41, 9.3, 10.0, 10.5], "r²SCAN+rVV10": [-1.13, 0.45, 8.9, 9.7, 10.2], "optB88-vdW": [-1.03, 0.42, 9.2, 9.9, 10.4], "RPBE": [-1.02, 0.42, 9.2, 9.9, 10.4], "bonds_at_the_saddle": "C–C 1.94 Å", "log10_prefactor": 13.6}, {"step": "CHCHCHCHCH* → CHCHCHCHC* + H*", "rev-vdW-DF2": [-0.57, 0.38, 9.8, 10.5, 10.9], "r²SCAN+rVV10": [-0.68, 0.43, 9.3, 10.1, 10.6], "optB88-vdW": [-0.63, 0.35, 10.2, 10.8, 11.2], "RPBE": [-0.68, 0.33, 10.4, 10.9, 11.3], "bonds_at_the_saddle": "C–H 1.54 Å", "log10_prefactor": 13.8}, {"step": "CHCHCHCHC* → CHCCHCHC* + H*", "times": "2", "rev-vdW-DF2": [-0.84, 0.3, 10.7, 11.1, 11.3], "r²SCAN+rVV10": [-1.01, 0.26, 11.1, 11.4, 11.6], "optB88-vdW": [-0.77, 0.37, 9.9, 10.4, 10.8], "RPBE": [-0.81, 0.38, 9.8, 10.3, 10.7], "bonds_at_the_saddle": "C–H 1.42 Å", "log10_prefactor": 13.7}, {"step": "CHCCHCHC* → CCHCHC* + CH*", "times": "2", "rev-vdW-DF2": [-0.34, 0.93, 4.2, 5.8, 7.0], "r²SCAN+rVV10": [-0.53, 0.94, 4.1, 5.8, 6.9], "optB88-vdW": [-0.33, 0.95, 4.0, 5.7, 6.9], "RPBE": [-0.42, 0.95, 4.0, 5.7, 6.9], "bonds_at_the_saddle": "C–C 2.03 Å", "log10_prefactor": 14.0}, {"step": "CCHCHC* → CCHCC* + H*", "times": "2", "rev-vdW-DF2": [-0.03, 0.98, 3.6, 5.2, 6.4], "r²SCAN+rVV10": [-0.11, 1.03, 3.1, 4.8, 6.0], "optB88-vdW": [0.05, 1.07, 2.7, 4.5, 5.7], "RPBE": [0.05, 1.08, 2.6, 4.4, 5.6], "bonds_at_the_saddle": "C–H 1.41 Å", "log10_prefactor": 13.9}, {"step": "CCHCC* → CHC* + C2*", "times": "2", "rev-vdW-DF2": [-1.31, 0.26, 10.4, 10.8, 11.1], "r²SCAN+rVV10": [-1.62, 0.16, 11.5, 11.7, 11.9], "optB88-vdW": [-1.29, 0.31, 9.8, 10.4, 10.7], "RPBE": [-1.33, 0.33, 9.7, 10.2, 10.6], "bonds_at_the_saddle": "C–C 1.80 Å", "log10_prefactor": 13.1}, {"step": "CHC* → C2* + H*", "times": "2", "rev-vdW-DF2": [-0.15, 1.0, 3.8, 5.5, 6.7], "r²SCAN+rVV10": [-0.28, 1.04, 3.5, 5.2, 6.4], "optB88-vdW": [-0.13, 1.04, 3.5, 5.2, 6.4], "RPBE": [-0.12, 1.08, 3.0, 4.9, 6.1], "bonds_at_the_saddle": "C–H 1.61 Å", "log10_prefactor": 14.3}, {"step": "CH* → C* + H*", "times": "2", "rev-vdW-DF2": [0.11, 1.28, 0.6, 2.8, 4.4], "r²SCAN+rVV10": [0.01, 1.27, 0.7, 2.9, 4.4], "optB88-vdW": [0.17, 1.33, 0.1, 2.3, 4.0], "RPBE": [0.25, 1.32, 0.2, 2.5, 4.1], "bonds_at_the_saddle": "C–H 1.58 Å", "log10_prefactor": 14.1}, {"step": "2 C* → C2*", "rev-vdW-DF2": [-0.17, 1.71, -4.8, -1.7, 0.5], "r²SCAN+rVV10": [-0.07, 1.87, -6.5, -3.1, -0.7], "optB88-vdW": [-0.24, 1.65, -4.1, -1.1, 1.0], "RPBE": [-0.37, 1.5, -2.5, 0.2, 2.2], "bonds_at_the_saddle": "C–C 2.04 Å", "log10_prefactor": 13.4}, {"step": "2 H* → H2*", "times": "6", "rev-vdW-DF2": [1.03, 1.07, 2.5, 4.6, 6.0], "r²SCAN+rVV10": [1.21, 1.23, 0.6, 3.0, 4.8], "optB88-vdW": [1.0, 1.05, 2.8, 4.7, 6.1], "RPBE": [1.01, 1.06, 2.7, 4.7, 6.1], "bonds_at_the_saddle": "H–H 1.05 Å", "log10_prefactor": 14.0}, {"step": "H2* → H2(g)", "times": "6", "rev-vdW-DF2": [0.43, 0.43, 10.3, 11.0, 11.5], "r²SCAN+rVV10": [0.58, 0.58, 8.8, 9.7, 10.4], "optB88-vdW": [0.37, 0.37, 11.0, 11.5, 11.9], "RPBE": [0.25, 0.25, 12.2, 12.6, 12.8], "log10_prefactor": 14.8}, {"step": "W* → W(s)", "reaction_energy_eV": {"rev-vdW-DF2": -1.3, "r²SCAN+rVV10": -1.36, "optB88-vdW": -1.22, "RPBE": -1.2}}]}, {"dose": "H2", "sum": "10 H2(g) + 5 C2* → 5 C2H4(g)", "steps": [{"step": "H2(g) → H2*", "times": "10", "rev-vdW-DF2": [-0.43, 0.0, 5.8, 5.7, 5.7], "r²SCAN+rVV10": [-0.58, 0.0, 5.8, 5.7, 5.7], "optB88-vdW": [-0.37, 0.0, 5.8, 5.7, 5.7], "RPBE": [-0.25, 0.0, 5.8, 5.7, 5.7]}, {"step": "H2* → 2 H*", "times": "10", "rev-vdW-DF2": [-1.03, 0.04, 13.0, 13.1, 13.0], "r²SCAN+rVV10": [-1.21, 0.02, 13.0, 13.1, 13.1], "optB88-vdW": [-1.0, 0.06, 12.9, 12.9, 12.9], "RPBE": [-1.01, 0.05, 13.0, 13.0, 13.0], "bonds_at_the_saddle": "H–H 1.05 Å", "log10_prefactor": 13.4}, {"step": "C2* + H* → CHC*", "times": "5", "rev-vdW-DF2": [0.15, 1.16, 1.2, 3.4, 4.9], "r²SCAN+rVV10": [0.28, 1.31, -0.4, 2.0, 3.7], "optB88-vdW": [0.13, 1.17, 1.1, 3.3, 4.8], "RPBE": [0.12, 1.2, 0.8, 3.0, 4.6], "bonds_at_the_saddle": "C–H 1.61 Å", "log10_prefactor": 13.6}, {"step": "CHC* + H* → C2H2*", "times": "5", "rev-vdW-DF2": [0.01, 1.15, 1.4, 3.6, 5.1], "r²SCAN+rVV10": [0.11, 1.32, -0.4, 2.1, 3.8], "optB88-vdW": [-0.02, 1.16, 1.4, 3.5, 5.0], "RPBE": [-0.02, 1.19, 1.0, 3.2, 4.8], "bonds_at_the_saddle": "C–H 1.66 Å", "log10_prefactor": 13.7}, {"step": "C2H2* + H* → CH2CH*", "times": "5", "rev-vdW-DF2": [1.31, 1.4, -2.4, 0.3, 2.2], "r²SCAN+rVV10": [1.52, 1.56, -4.1, -1.1, 1.0], "optB88-vdW": [1.26, 1.39, -2.2, 0.4, 2.3], "RPBE": [1.32, 1.41, -2.5, 0.2, 2.1], "bonds_at_the_saddle": "C–H 1.23 Å", "log10_prefactor": 12.6}, {"step": "CH2CH* + H* → C2H4*", "times": "5", "rev-vdW-DF2": [0.65, 0.96, 3.0, 4.8, 6.0], "r²SCAN+rVV10": [0.75, 1.08, 1.7, 3.7, 5.2], "optB88-vdW": [0.61, 0.95, 3.1, 4.8, 6.1], "RPBE": [0.62, 0.96, 2.9, 4.7, 6.0], "bonds_at_the_saddle": "C–H 1.65 Å", "log10_prefactor": 13.2}, {"step": "C2H4* → C2H4(g)", "times": "5", "rev-vdW-DF2": [1.88, 1.88, -3.1, 0.4, 2.8], "r²SCAN+rVV10": [2.23, 2.23, -6.9, -2.7, 0.2], "optB88-vdW": [1.7, 1.7, -1.3, 1.9, 4.1], "RPBE": [1.05, 1.05, 5.6, 7.6, 9.0], "log10_prefactor": 16.9}]}]}, "competing_reactions": {"fastest_steps_of_each_reactant_and_ligand": {"WH2Cp2*": [{"step": "WH2Cp2* → WHCp2* + H*", "values": "as above"}, {"step": "WH2Cp2* → WH2(Cp)* + (Cp)*", "rev-vdW-DF2": [-0.29, 0.46, 8.0, 8.8, 9.4], "r²SCAN+rVV10": [-0.49, 0.41, 8.6, 9.4, 9.8], "optB88-vdW": [-0.3, 0.52, 7.5, 8.4, 9.0], "RPBE": [-0.63, 0.4, 8.7, 9.4, 9.9], "bonds_at_the_saddle": "W–C 2.75 Å", "log10_prefactor": 12.9}, {"step": "WH2Cp2* → WH2(cyclo[CCHCHCHCH])(Cp)* + H*", "rev-vdW-DF2": [-0.81, 0.75, 6.8, 8.0, 8.8], "r²SCAN+rVV10": [-0.9, 0.83, 6.0, 7.3, 8.3], "optB88-vdW": [-0.81, 0.79, 6.4, 7.7, 8.6], "RPBE": [-0.84, 0.8, 6.3, 7.6, 8.5], "bonds_at_the_saddle": "C–H 1.69 Å", "log10_prefactor": 14.6}, {"step": "WH2Cp2* → WH2Cp2(g)", "rev-vdW-DF2": [5.02, 5.02, -36.2, -26.7, -20.1], "r²SCAN+rVV10": [5.53, 5.53, -41.6, -31.2, -24.0], "optB88-vdW": [4.8, 4.8, -33.9, -24.9, -18.5], "RPBE": [2.82, 2.82, -12.7, -7.4, -3.7], "log10_prefactor": 17.4}], "NH3*": [{"step": "NH3* + N* → NH2* + NH*", "rev-vdW-DF2": [-0.66, 0.54, 7.7, 8.4, 8.9], "r²SCAN+rVV10": [-0.66, 0.58, 7.2, 8.0, 8.6], "optB88-vdW": [-0.64, 0.56, 7.4, 8.2, 8.7], "RPBE": [-0.48, 0.65, 6.5, 7.4, 8.1], "bonds_at_the_saddle": "N–H 1.23 Å, N–H 1.42 Å", "log10_prefactor": 13.1}, {"step": "NH3* → NH2* + H*", "rev-vdW-DF2": [-0.87, 0.86, 4.8, 6.1, 7.0], "r²SCAN+rVV10": [-1.01, 0.85, 4.9, 6.1, 7.0], "optB88-vdW": [-0.84, 0.92, 4.1, 5.5, 6.5], "RPBE": [-0.72, 1.0, 3.3, 4.8, 5.9], "bonds_at_the_saddle": "N–H 1.33 Å", "log10_prefactor": 13.6}, {"step": "NH3* → NH3(g)", "rev-vdW-DF2": [1.21, 1.21, 3.5, 5.5, 6.9], "r²SCAN+rVV10": [1.33, 1.33, 2.2, 4.4, 6.0], "optB88-vdW": [1.2, 1.2, 3.6, 5.6, 7.0], "RPBE": [0.76, 0.76, 8.3, 9.5, 10.3], "log10_prefactor": 16.2}], "H2*": [{"step": "H2* → 2 H*", "values": "as above"}, {"step": "H2* → H2(g)", "values": "as above"}], "(Cp)*": [{"step": "(Cp)* → CHCHCHCHCH*", "values": "as above"}, {"step": "(Cp)* → cyclo[CCHCHCHCH]* + H*", "rev-vdW-DF2": [-0.29, 0.91, 5.3, 6.8, 7.8], "r²SCAN+rVV10": [-0.45, 0.95, 4.9, 6.5, 7.5], "optB88-vdW": [-0.25, 0.95, 4.9, 6.5, 7.5], "RPBE": [-0.27, 0.94, 5.1, 6.6, 7.6], "bonds_at_the_saddle": "C–H 1.63 Å", "log10_prefactor": 14.8}]}, "the_precursor_alone": {"about": "One dose and purge of the precursor on the clean face at 400 °C, in rev-vdW-DF2's simulation.", "gases_given_off_less_taken_up_per_nm2": {"H2(g)": 8.4, "WH2Cp2(g)": -1.6, "C2H2(g)": 0.051}, "left_on_each_nm2": {"C2*": 4.7, "CCHCC*": 1.3, "CHCCHCHC*": 0.13}, "one_of_its_routes": "WH2Cp2(g) → W(s) + 2 CCHCC* + 5 H2(g) + C2*", "steps": [{"step": "WH2Cp2(g) → WH2Cp2*", "values": "as above"}, {"step": "WH2Cp2* → WHCp2* + H*", "values": "as above"}, {"step": "WHCp2* → WCp2* + H*", "values": "as above"}, {"step": "WCp2* → W(cyclo[CCHCHCHCH])(Cp)* + H*", "values": "as above"}, {"step": "W(cyclo[CCHCHCHCH])(Cp)* → W(Cp)* + cyclo[CCHCHCHCH]*", "values": "as above"}, {"step": "W(Cp)* → W* + (Cp)*", "values": "as above"}, {"step": "(Cp)* → CHCHCHCHCH*", "values": "as above"}, {"step": "cyclo[CCHCHCHCH]* → CHCHCHCHC*", "values": "as above"}, {"step": "CHCHCHCHCH* → CHCHCHCHC* + H*", "values": "as above"}, {"step": "CHCHCHCHC* → CHCCHCHC* + H*", "times": "2", "values": "as above"}, {"step": "CHCCHCHC* → CCHCHC* + CH*", "times": "2", "values": "as above"}, {"step": "CCHCHC* → CCHCC* + H*", "times": "2", "values": "as above"}, {"step": "CH* → C* + H*", "times": "2", "values": "as above"}, {"step": "2 C* → C2*", "values": "as above"}, {"step": "2 H* → H2*", "times": "5", "values": "as above"}, {"step": "H2* → H2(g)", "times": "5", "values": "as above"}, {"step": "W* → W(s)", "values": "as above"}]}, "by_thermodynamics": {"about": "Each reactant's most favourable overall reaction by itself or with the film, whatever its rate, among the calculated solids and this network's gases, by rev-vdW-DF2's free energy at 300 °C.", "WH2Cp2": {"reaction": "9 W(s) + WH2Cp2(g) → 10 WC(s) + 6 H2(g)", "electronic energy, and free energy at 200, 300 and 400 °C with each gas at 1 bar, in eV": {"rev-vdW-DF2": [-6.65, -10.3, -10.79, -11.28], "r²SCAN+rVV10": [-6.09, -9.73, -10.22, -10.72], "optB88-vdW": [-6.27, -9.92, -10.41, -10.9], "RPBE": [-3.11, -6.76, -7.25, -7.74]}, "agreement": "The functionals agree on the sign at 300 °C, where they differ by up to 3.54 eV, or 37% of its mean size."}, "NH3": {"reaction": "2 W(s) + NH3(g) → W2N(s) + 3/2 H2(g)", "electronic energy, and free energy at 200, 300 and 400 °C with each gas at 1 bar, in eV": {"rev-vdW-DF2": [0.04, -0.4, -0.43, -0.46], "r²SCAN+rVV10": [0.22, -0.22, -0.25, -0.29], "optB88-vdW": [-0.04, -0.48, -0.51, -0.54], "RPBE": [0.71, 0.27, 0.24, 0.21]}, "agreement": "The functionals disagree on the sign at 300 °C, where they differ by up to 0.75 eV, or 210% of its mean size."}, "H2": "none"}, "decomposition_in_the_gas": {"method": "Single points in Gaussian bases in our DFT code, on PBE0-D3(BJ) structures, for the single steps that a search with the learned potential OrbMol-v2 found likeliest. Saddles have transition-state theory's rates, and bonds that break without one a ceiling, from rejoining at every collision. The rates are for 10 Pa of the vapour in 100 Pa of N2, and are forward ones alone, so less is lost where the products rejoin. Surfaces, chains and routes of several steps aren't counted, and can be far faster. Against 5 measured rates of silanes' and aluminium alkyls' eliminations at high pressure, the rates were off by a mean factor of 18.1 in ωB97M-V, 19.8 in PBE0-D3(BJ) and 86.0 in r²SCAN-D4. As free-energy barriers, in ωB97M-V, 8 differences between them of over 0.2 eV (0.68 on average) were 29% off, and 100% had the right sign. So ωB97M-V missed our pass mark (tenfold, with differences under 50% off and 85% right in sign). No transition metal's rate was checked, nor the slowing at low pressure. These rates aren't in the simulation.", "WH2Cp2": {"fastest_at_400_°C": "WH2Cp2 → WCp2 + H2", "doubts": ["Some of these results are doubtful; see the notes after them."], "log10 of a ceiling on the calculated channels' forward rate per second at 200, 300 and 400 °C": {"ωB97M-V": [0.0, 3.2, 5.3], "PBE0-D3(BJ)": [-0.8, 2.5, 4.8], "r²SCAN-D4": [-0.6, 2.7, 5.0], "ωB97M(2)": [-3.0, 0.8, 3.4], "CCSD(T)": [-1.4, 2.0, 4.4]}, "notes_on_the_results": {"doubts": ["The fastest channel, WH2Cp2 → WCp2 + H2, needs a change of spin, so its real rate may be lower by many powers of ten."]}}, "NH3": {"fastest_at_400_°C": "NH3 → NH2 + H", "log10 of a ceiling on the calculated channels' forward rate per second at 200, 300 and 400 °C": {"ωB97M-V": [-38.2, -29.6, -23.6], "PBE0-D3(BJ)": [-36.8, -28.6, -22.7], "r²SCAN-D4": [-36.3, -28.1, -22.3], "ωB97M(2)": [-38.4, -29.8, -23.8], "CCSD(T)": [-37.9, -29.4, -23.5]}}, "H2": {"fastest_at_400_°C": "H2 → 2 H", "log10 of a ceiling on the calculated channels' forward rate per second at 200, 300 and 400 °C": {"ωB97M-V": [-39.8, -31.6, -25.8], "PBE0-D3(BJ)": [-38.0, -30.1, -24.5], "r²SCAN-D4": [-39.4, -31.3, -25.6], "ωB97M(2)": [-39.8, -31.6, -25.8], "CCSD(T)": [-40.2, -31.9, -26.1]}}}}, "simulated_growth": {"about": "Simulated every 25 °C. Growth is the metal's atoms a nm² in the last cycle, and counts from 0.15. It's unlimited, as in chemical vapour deposition, if it's over 30 or if a dose of the precursor by itself still deposits over a quarter as much after 200 to 1,900 s of it, on the shared steps, which lack any traps or routes that this cycle's add. That deposit may then still be changing, by tenfold or more. What one reactant deposits otherwise is named at about that share, and etching is a net loss of the metal. Such rates assume an endless supply of gas. Self-limited growth needn't be saturated, since the cycle may clear the residues that stop a reactant by itself. A window is where growth is self-limited, the metal's share of the deposit is within 9 at.% of the film's, the precursor doesn't go on depositing with its residues, and no foreign solid is named. One is named only if it's favoured at the end of every dose (in unlimited growth, of the precursor's), among the elements and the incomplete set of compounds, nearly all binary, that were calculated. The face also has to hold over one atom a nm² of each of its foreign elements, even if only in whole ligands, so a solid may be favoured within a window too. Of several, the one that gains most for each of its atoms is named, though another may be more stable. All four functionals put every checked deposition from a halide, a carbonyl or RuO4 too far uphill, by about half of its enthalpy's mean size, so a lack of growth, or etching, may be false even where they agree.", "doubt": "As the precursor lands, a ligand already lets go of much of its hold on the metal, so its binding includes that, and its first barriers aren't those of the whole molecule. Whether a search finds such a form is partly chance, and can make similar precursors' binding differ by over 2 eV. The precursor's carbon has no sink in the model's main runs, so any that stays shuts the face, and limits the growth by assumption. A lack of deposition by the precursor alone, or a window's upper end, is therefore no sign that it's stable. In the other limit, if its carbon can also become graphite with no barrier, which may be too easy, the precursor alone first goes on depositing at 150 °C in rev-vdW-DF2. Only bare C atoms and chains become graphite, so any other fragments can jam the face, and delay that by over 100 K. Near or below the simulated amounts of NH* and N*, DFT's layers rebuild the face or react, so their saturation is unsure, and a real face may go on reacting.", "rev-vdW-DF2": {"outcomes": {"50 to 225 °C": "no growth of W, with solid C favoured", "250 to 650 °C": "no growth of W, with solid WC favoured"}, "°C": [100, 150, 200, 250, 300, 350, 400], "W in a cycle": [0, 0, 0, 0, 0, 0, 0], "W from the precursor alone, with no sink for its carbon": [0, 0, 0, 0, 0, 0, 0], "W from the precursor alone, if its residues can form solids, and its carbon graphite, with no barrier": [0, 0.72, 2.1, 7.6, 89, 930, 7000], "C left in broken ligands by its first dose": [18, 18, 18, 17, 17, 16, 15], "at_400_°C_where_the_cycles_give_no_growth": {"left_on_each_nm2": {"N*": 7.8, "C2*": 7.0, "C*": 0.058}, "most_limiting_step": "NH3* + N* → NH2* + NH*, in the dose and purge of NH3. Its barrier on the bare face is 0.54 eV. Made ten times faster both ways, it raises the growth a few cycles later from 0.0043 to 0.012, the most of 30 tried that pile up no residue. Over the last 20 of 200 more cycles the mean growth is 0.012 with that haste, and 0.0043 without."}}, "r²SCAN+rVV10": {"outcomes": {"50 °C": "no growth of W, with solid WC favoured", "75 to 275 °C": "no growth of W, with solid C favoured", "300 to 650 °C": "no growth of W, with solid WC favoured"}, "°C": [100, 150, 200, 250, 300, 350, 400], "W in a cycle": [0, 0, 0, 0, 0, 0, 0], "W from the precursor alone, with no sink for its carbon": [0, 0, 0, 0, 0, 0, 0], "W from the precursor alone, if its residues can form solids, and its carbon graphite, with no barrier": [0, 0.017, 1.6, 3.0, 22, 220, 1900], "C left in broken ligands by its first dose": [15, 18, 18, 18, 17, 16, 16], "at_400_°C_where_the_cycles_give_no_growth": {"left_on_each_nm2": {"N*": 8.8, "C2*": 7.0}, "most_limiting_step": "CH2CH* + H* → C2H4*, in the dose and purge of H2. Its barrier on the bare face is 1.08 eV. Made ten times faster both ways, it raises the growth a few cycles later from 0.0013 to 0.0028, the most of 26 tried that pile up no residue. Over the last 20 of 200 more cycles the mean growth is 0.0028 with that haste, and 0.0013 without."}}, "optB88-vdW": {"outcomes": {"50 to 250 °C": "no growth of W, with solid C favoured", "275 to 650 °C": "no growth of W, with solid WC favoured"}, "°C": [100, 150, 200, 250, 300, 350, 400], "W in a cycle": [0, 0, 0, 0, 0, 0, 0.0069], "W from the precursor alone, with no sink for its carbon": [0, 0, 0, 0, 0, 0, 0], "W from the precursor alone, if its residues can form solids, and its carbon graphite, with no barrier": [0, 0.89, 2.0, 6.6, 82, 880, 6200], "C left in broken ligands by its first dose": [18, 18, 18, 17, 17, 16, 16], "at_400_°C_where_the_cycles_give_no_growth": {"left_on_each_nm2": {"N*": 7.8, "C2*": 6.9, "C*": 0.12}, "most_limiting_step": "HCN* → HCN(g), in the dose and purge of NH3. Its barrier on the bare face is 3.44 eV. Made ten times faster both ways, it raises the growth a few cycles later from 0.0069 to 0.016, the most of 31 tried that pile up no residue. Over the last 20 of 200 more cycles the mean growth is 0.016 with that haste, and 0.0069 without."}}, "RPBE": {"outcomes": {"50 to 225 °C": "no growth of W, with solid C favoured", "250 to 350 °C": "no growth of W, with solid WC favoured", "375 to 400 °C": "no growth of W, with solid C favoured", "425 to 525 °C": "no growth of W, with solid WC favoured", "550 to 650 °C": "self-limited growth, with solid WC favoured"}, "°C": [100, 150, 200, 250, 300, 350, 400], "W in a cycle": [0, 0, 0, 0, 0, 0, 0.0067], "W from the precursor alone, with no sink for its carbon": [0, 0, 0, 0, 0, 0, 0], "W from the precursor alone, if its residues can form solids, and its carbon graphite, with no barrier": [0.15, 2.3, 26, 450, 5000, 37000, 100000], "C left in broken ligands by its first dose": [18, 18, 17, 16, 15, 14, 14], "at_400_°C_where_the_cycles_give_no_growth": {"left_on_each_nm2": {"N*": 7.2, "C2*": 7.0, "C*": 0.051}, "most_limiting_step": "C2H2* → C2H2(g), in the dose and purge of H2. Its barrier on the bare face is 3.84 eV. Made ten times faster both ways, it raises the growth a few cycles later from 0.0067 to 0.041, the most of 29 tried that pile up no residue. Over the last 20 of 200 more cycles the mean growth is 0.041 with that haste, and 0.0067 without."}}, "rev-vdW-DF2, if every adsorbate crowds every other": {"50 to 75 °C": "no growth of W, with solid WC favoured", "100 to 300 °C": "no growth of W, with solid C favoured", "325 to 650 °C": "no growth of W, with solid WC favoured"}}, "one_simulated_cycle": {"about": "Cycle 10 of rev-vdW-DF2's simulation at 400 °C, on each nm². Only the largest amounts are given.", "doses": [{"dose": "WH2Cp2", "gases_given_off_less_taken_up": {"N2(g)": 0.057, "H2(g)": 0.025}, "left_after_its_purge": {"N*": 7.7, "C2*": 7.0}}, {"dose": "NH3", "gases_given_off_less_taken_up": {"H2(g)": 57, "NH3(g)": -38, "N2(g)": 19, "HCN(g)": 0.035}, "left_after_its_purge": {"N*": 8.2, "C2*": 7.0}}, {"dose": "H2", "gases_given_off_less_taken_up": {"N2(g)": 0.2, "H2(g)": -0.0076}, "left_after_its_purge": {"N*": 7.8, "C2*": 7.0, "C*": 0.058}}]}, "simulated_window_up_to_400_°C": {"rev-vdW-DF2": "none", "r²SCAN+rVV10": "none", "optB88-vdW": "none", "RPBE": "none", "agreement": "No functional has one.", "rev-vdW-DF2, if every adsorbate crowds every other": "none", "rev-vdW-DF2, if the steps whose tops weren't found have no barrier": "none"}}